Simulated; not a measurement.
{"material": "amorphous Al₅₁Hf₄₉ oxide", "family": "amorphous high-κ oxides", "design": {"base": "Al", "second": "Hf", "second_percent": 49, "third": null, "third_percent": 0, "fourth": null, "fourth_percent": 0, "nitrogen": 0}, "nominal_atomic_percent": {"Al": 18.58, "Hf": 17.85, "O": 63.57}, "method": "One cell of this glass, which learned potentials quenched from the melt and DFT then relaxed. One cell's values scatter about the glass's. Springs kept the hot anions from pairing. So fast a quench leaves more disorder than a real glass has, and the composition may really crystallise or unmix. VASP then calculated the cells in r²SCAN+rVV10 at one k-point, without spin. A learned potential proposes how the ions follow a strain or a field, and directions in which it slides are pinned. That can leave one cell's modulus a fifth too high. The moduli are Voigt's averages, an upper bound. Neighbours are counted within 1.32 times the cation's usual distance to its three nearest anions, and their means are over the cations. The mean bond length averages each kind of bond's median. The formation energy is from the elements' crystals and molecules, with no correction. The electrons' responses are plain r²SCAN's. The spectrum is of independent electrons on a finer mesh, with the empty bands raised by HSE06's shift. Tauc's line is fitted where α is 30,000 to 200,000 per cm, and no gap is given where it ends well below the cells' lowest transitions. The index is at 633 nm, from ε∞ in a finite field, with that spectrum's dispersion.", "check_against_measurements": {"summary": "Against measurements on dense films and bulk glasses of oxides and oxynitrides, this method's mean error, and its root-mean-square error in a change, were: density 1% low and 5% (45 cases); Young's modulus 18% low and 21% (29 cases); index 1% high and 3% (34 cases); dielectric constant κ 3% low and 37% (76 cases); Tauc gap 13% low and 23% (31 cases, and 1 with no value). Over amorphous materials of all sorts, they were 1% high and 2% for 50 bond lengths, and 1% high and 13% for 53 coordination numbers. No formation energy or thermal conductivity was compared.", "properties": {"density": {"bar": "met", "least_change_taken_as_resolved": "12%"}, "Young's modulus": {"bar": "missed, with an error in a change of 21% (23% among films), against a bar of 11% and 64% for predicting no change", "least_change_taken_as_resolved": "26%"}, "refractive index": {"bar": "missed, with an error in a change of 4.1% among films, against a bar of 3.5% and 19% for predicting no change", "least_change_taken_as_resolved": "7%"}, "dielectric constant κ": {"bar": "missed, with an error in a change of 37% (45% among films), against a bar of 15% and 90% for predicting no change", "least_change_taken_as_resolved": "57%"}, "Tauc gap": {"bar": "missed, with an error in a change of 23%, against a bar of 9% and 39% for predicting no change", "least_change_taken_as_resolved": "26%"}, "mean bond length": {"bar": "missed, with an error in a change of 2.7% among films, against a bar of 2% and 22% for predicting no change", "least_change_taken_as_resolved": "4%"}, "mean coordination number": {"bar": "missed, with an error in a change of 13% (15% among films), against a bar of 10% and 69% for predicting no change", "least_change_taken_as_resolved": "17%"}}}, "atoms_in_the_cell": {"Al": 18, "Hf": 18, "O": 63}, "density_g_per_cm3": 6.737, "youngs_modulus_gpa": 157.812, "mean_coordination": 5.528, "mean_bond_length_angstrom": 1.986, "formation_energy_ev_per_atom": -3.478, "static_dielectric_constant": 13.196, "refractive_index": 1.903, "tauc_gap_ev": 5.629, "bulk_modulus_gpa": 130.94, "shear_modulus_gpa": 60.738, "electronic_dielectric_constant": 3.536, "hse06_gap_between_levels_at_gamma_ev": 5.451, "failures": [], "structure_from_the_learned_potential": {"cubic_cell_side_angstrom": 10.507, "positions_angstrom": {"Al": [[9.632, 7.131, 1.772], [8.209, 8.04, 4.594], [3.527, 2.056, 8.799], [3.099, 9.675, 9.487], [1.036, 3.812, 8.248], [7.372, 3.78, 6.3], [4.334, 4.867, 1.206], [1.529, 5.743, 10.469], [9.352, 2.547, 7.537], [4.13, 4.257, 7.359], [1.887, 2.436, 1.071], [7.357, 4.743, 1.847], [2.735, 6.061, 6.222], [4.927, 9.512, 1.707], [4.115, 6.767, 9.12], [6.183, 7.278, 2.393], [0.042, 8.502, 9.871], [1.771, 5.224, 2.698]], "Hf": [[9.503, 9.601, 7.143], [1.685, 8.293, 4.887], [8.868, 2.004, 2.035], [9.898, 6.185, 7.276], [0.24, 1.001, 9.661], [9.939, 9.861, 3.177], [5.25, 1.931, 2.273], [7.182, 0.963, 5.136], [7.298, 6.761, 10.247], [7.451, 10.202, 0.037], [2.866, 0.802, 4.002], [6.643, 2.909, 9.646], [4.857, 4.119, 4.462], [6.835, 6.553, 7.104], [5.772, 9.881, 7.836], [4.874, 8.771, 4.808], [0.157, 2.893, 4.885], [2.051, 8.201, 1.662]], "O": [[0.852, 4.266, 3.785], [10.213, 0.973, 7.562], [5.682, 0.459, 0.965], [7.719, 10.433, 6.924], [5.788, 6.27, 8.884], [4.95, 3.104, 8.443], [5.724, 5.984, 1.268], [6.601, 7.485, 4.126], [1.597, 7.56, 10.25], [1.932, 4.183, 1.016], [3.301, 4.489, 5.715], [0.758, 5.407, 8.878], [3.419, 9.419, 0.742], [10.324, 8.013, 8.127], [6.962, 8.713, 9.127], [8.664, 10.357, 1.739], [7.998, 1.836, 0.22], [8.58, 7.729, 6.292], [8.264, 5.295, 6.098], [8.278, 6.21, 8.5], [6.473, 8.552, 1.147], [3.415, 5.908, 0.026], [5.514, 0.033, 5.805], [1.084, 6.641, 6.079], [9.183, 7.469, 0.061], [7.757, 3.248, 7.98], [5.725, 4.934, 6.454], [3.396, 5.832, 7.826], [9.562, 7.789, 3.476], [2.616, 3.25, 7.863], [4.236, 2.342, 4.072], [8.747, 3.868, 2.449], [6.233, 2.799, 5.432], [1.611, 9.697, 3.208], [8.696, 2.448, 5.8], [9.991, 1.362, 3.654], [7.091, 1.561, 3.139], [0.172, 8.818, 1.409], [0.007, 3.918, 6.791], [2.241, 1.809, 9.969], [1.362, 9.867, 9.382], [3.948, 0.398, 8.482], [5.806, 8.17, 6.574], [1.7, 1.806, 5.199], [4.971, 3.228, 0.635], [0.606, 6.129, 1.525], [2.991, 1.607, 2.107], [4.734, 10.439, 3.275], [0.25, 1.712, 1.087], [7.408, 4.586, 0.047], [9.358, 10.0, 9.575], [1.936, 7.031, 3.315], [6.51, 0.838, 9.054], [8.163, 9.794, 4.358], [7.927, 6.453, 1.956], [0.105, 9.435, 5.446], [4.129, 8.466, 8.772], [3.596, 4.92, 2.855], [6.066, 3.994, 2.856], [4.539, 8.044, 2.759], [3.543, 7.321, 5.372], [3.069, 9.71, 5.29], [10.305, 2.89, 9.074]]}}, "structure_relaxed_by_dft": {"cubic_cell_side_angstrom": 10.507, "positions_angstrom": {"Al": [[9.636, 7.128, 1.775], [8.211, 8.04, 4.595], [3.53, 2.063, 8.803], [3.098, 9.687, 9.474], [1.035, 3.82, 8.253], [7.367, 3.786, 6.301], [4.328, 4.856, 1.208], [1.526, 5.747, 10.472], [9.357, 2.554, 7.535], [4.136, 4.262, 7.366], [1.891, 2.431, 1.069], [7.344, 4.749, 1.856], [2.735, 6.063, 6.224], [4.932, 9.529, 1.699], [4.114, 6.774, 9.124], [6.172, 7.281, 2.387], [0.051, 8.507, 9.876], [1.765, 5.219, 2.693]], "Hf": [[9.497, 9.594, 7.157], [1.679, 8.29, 4.885], [8.859, 2.008, 2.034], [9.904, 6.18, 7.28], [0.228, 1.004, 9.666], [9.945, 9.863, 3.164], [5.242, 1.935, 2.279], [7.184, 0.966, 5.13], [7.311, 6.745, 10.247], [7.455, 10.192, 0.034], [2.874, 0.805, 4.02], [6.653, 2.898, 9.641], [4.857, 4.115, 4.473], [6.841, 6.564, 7.111], [5.773, 9.888, 7.828], [4.872, 8.77, 4.804], [0.147, 2.885, 4.886], [2.078, 8.207, 1.665]], "O": [[0.857, 4.247, 3.78], [10.203, 0.974, 7.566], [5.693, 0.472, 0.963], [7.715, 10.438, 6.923], [5.788, 6.275, 8.896], [4.962, 3.102, 8.437], [5.726, 5.966, 1.285], [6.6, 7.489, 4.115], [1.598, 7.561, 10.258], [1.945, 4.18, 1.001], [3.306, 4.49, 5.721], [0.751, 5.417, 8.879], [3.427, 9.433, 0.726], [10.327, 8.007, 8.133], [6.969, 8.71, 9.111], [8.662, 10.355, 1.732], [8.022, 1.829, 0.207], [8.569, 7.731, 6.299], [8.262, 5.301, 6.104], [8.286, 6.215, 8.505], [6.463, 8.557, 1.141], [3.42, 5.923, 0.041], [5.509, 0.039, 5.792], [1.083, 6.642, 6.081], [9.184, 7.481, 0.068], [7.76, 3.251, 7.978], [5.727, 4.938, 6.461], [3.402, 5.842, 7.827], [9.567, 7.79, 3.475], [2.621, 3.268, 7.883], [4.238, 2.334, 4.086], [8.728, 3.872, 2.47], [6.231, 2.8, 5.433], [1.622, 9.691, 3.209], [8.693, 2.447, 5.798], [9.98, 1.357, 3.656], [7.092, 1.557, 3.136], [0.184, 8.817, 1.409], [0.013, 3.924, 6.787], [2.237, 1.797, 9.966], [1.356, 9.867, 9.378], [3.951, 0.407, 8.475], [5.8, 8.171, 6.566], [1.694, 1.804, 5.212], [4.969, 3.225, 0.619], [0.593, 6.109, 1.521], [2.992, 1.608, 2.115], [4.74, 10.446, 3.27], [0.249, 1.717, 1.097], [7.418, 4.574, 0.055], [9.36, 9.991, 9.566], [1.938, 7.02, 3.305], [6.514, 0.836, 9.054], [8.163, 9.791, 4.352], [7.926, 6.461, 1.951], [0.095, 9.424, 5.456], [4.13, 8.471, 8.77], [3.589, 4.904, 2.854], [6.05, 3.971, 2.848], [4.523, 8.055, 2.747], [3.538, 7.317, 5.364], [3.07, 9.705, 5.288], [10.306, 2.895, 9.073]]}}, "run_times": ["melt and quench on the learned potential PET-MAD-S 1.6 (with VASP's single points, to correct its pressure), 4 runs (96 to 99 atoms): 5,983 to 6,423 s each on 4 vCPUs (AMD EPYC).", "r²SCAN+rVV10 relaxation in VASP, 6 runs (96 to 99 atoms): 186 to 414 s each on 16 vCPUs (AMD EPYC, Intel Xeon).", "r²SCAN response to a field in VASP, 4 runs (96 to 99 atoms): 713 to 1,411 s each on 16 vCPUs (AMD EPYC, Intel Xeon).", "r²SCAN+rVV10 force constants in VASP, 4 runs (96 to 99 atoms): 509 to 709 s each on 16 vCPUs (AMD EPYC, Intel Xeon).", "r²SCAN+rVV10 elastic constants in VASP, 6 runs (96 to 99 atoms): 682 to 1,381 s each on 16 vCPUs (AMD EPYC, Intel Xeon).", "HSE06 levels in VASP, 4 runs (96 to 99 atoms): 112 to 274 s each on 16 vCPUs (AMD EPYC, Intel Xeon).", "r²SCAN optical spectrum in VASP, 4 runs (96 to 99 atoms): 355 to 711 s each on 16 vCPUs (AMD EPYC, Intel Xeon).", "melt and quench on the learned potential PET-MAD-S 1.6, 2 runs (96 atoms): 3,528 to 3,591 s each on 4 vCPUs (Intel Xeon)."]}